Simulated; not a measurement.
{"formula": "Ca3SiO5", "space_group": "R3m", "property": "relaxed structure and formation energy", "method": {"name": "r²SCAN", "program": "dft", "known_error": "On oxides and halides in our tests, it missed measured formation enthalpies by 0.07 eV per atom and volumes by 1% on average. Its competing phases and elements may have used any of our builds. Put on one zero, their energies agreed within 0.13 meV per atom in nine of ten, but about one magnetic run in fifty ended in another state."}, "notes": ["A learned potential took the relaxation's first steps, and DFT finished it. No distortion of lower symmetry was looked for, except any that an order of spins or orbitals brings, so the crystal may be unstable against one.", "The hull is built from a list of measured and predicted phases of these elements, in the same method. Most of those were relaxed by a learned potential and then loosely by DFT, which in a few left the potential's cell as it was.", "A label such as Ca1 counts that element's sites, in the structure's order.", "A crystal with this formula and space group has been made, but this one began from another, predicted structure, and needn't have the same arrangement of atoms.", "The formation energy is relative to fcc Ca, diamond Si and O₂ molecules.", "The gap in r²SCAN is typically 20 to 30% too narrow, by our tests."], "values": {"formation_energy_eV_per_atom": -3.239, "energy_above_hull_meV_per_atom": 64, "cohesive_energy_eV_per_atom": 6.03, "band_gap_eV": 3.84, "gap_is_direct": true, "least_direct_gap_eV": 3.84, "density_g_per_cm3": 3.05, "volume_Å3_per_atom": 13.83, "magnetic_order": "none", "dimensions_of_bonding": 3, "is_polar": true, "nearest_neighbours_Å": {"Si–O": 1.61, "Ca–O": 2.3}, "neighbours": {"Ca1 and Ca2": "6 O at 2.30 to 2.57 Å", "Ca3": "6 O at 2.34 to 2.68 Å", "Si1, Si2 and Si3": "4 O at 1.61 to 1.66 Å [SiO₄ tetrahedron]", "O1": "6 Ca (3 at 2.30 and 3 at 2.36 Å)", "O2, O3, O4, O7, O8 and O9": "1 Si at 1.61 to 1.66 Å and 3 Ca at 2.32 to 2.57 Å", "O5": "6 Ca (3 at 2.36 and 3 at 2.68 Å)", "O6": "6 Ca (3 at 2.44 and 3 at 2.45 Å)"}, "shortest_distances_of_other_pairs_Å": {"Ca–Ca": 3.21, "Ca–Si": 3.49}, "lowest_mixture_of_other_formulas": [{"formula": "Ca2SiO4", "space_group": "Pnma", "share_of_atoms": 0.778, "formation_energy_eV_per_atom": -3.327, "structure_is_from": "the Materials Project"}, {"formula": "CaO", "space_group": "Fm-3m", "share_of_atoms": 0.222, "formation_energy_eV_per_atom": -3.219, "structure_is_from": "the Materials Project"}], "energy_above_that_mixture_meV_per_atom": 64}, "measured": ["Measured: density 3.224 g/cm³ (hexagonal).", "Measured: density 3.139 g/cm³ (hatrurite, 298 K).", "Measured: density 3.02 g/cm³ (hatrurite, X-ray density).", "Measured: formation enthalpy -2929 kJ/mol (hatrurite, 298 K).", "Measured: formation enthalpy -3.3732 eV/atom (hatrurite, 298 K).", "Measured: volume 13.10 Å³/atom (diffraction)."], "structure": {"cell": {"a": 7.098, "c": 25.669}, "sites": [["Ca", "9b", 0.1509, 0.8491, 0], ["Ca", "9b", 0.1728, 0.8272, 0.7697], ["Ca", "9b", 0.1739, 0.8261, 0.5475], ["Si", "3a", 0, 0, 0.2243], ["Si", "3a", 0, 0, 0.44], ["Si", "3a", 0, 0, 0.6598], ["O", "3a", 0, 0, 0.0568], ["O", "3a", 0, 0, 0.2891], ["O", "3a", 0, 0, 0.5028], ["O", "3a", 0, 0, 0.5968], ["O", "3a", 0, 0, 0.8099], ["O", "3a", 0, 0, 0.938], ["O", "9b", 0.1249, 0.8751, 0.6805], ["O", "9b", 0.2081, 0.7919, 0.0865], ["O", "9b", 0.2084, 0.7916, 0.8685]], "relaxed_in": "r²SCAN", "before_relaxation": {"source": "a calculated one from the Materials Project", "space_group": "R3m", "cell": {"a": 7.159, "c": 25.976}, "sites": [["Ca", "9b", 0.1511, 0.8489, 0], ["Ca", "9b", 0.1723, 0.8277, 0.7695], ["Ca", "9b", 0.1745, 0.8255, 0.5473], ["Si", "3a", 0, 0, 0.2244], ["Si", "3a", 0, 0, 0.4396], ["Si", "3a", 0, 0, 0.659], ["O", "3a", 0, 0, 0.0567], ["O", "3a", 0, 0, 0.289], ["O", "3a", 0, 0, 0.5023], ["O", "3a", 0, 0, 0.5962], ["O", "3a", 0, 0, 0.8095], ["O", "3a", 0, 0, 0.938], ["O", "9b", 0.1255, 0.8745, 0.6793], ["O", "9b", 0.2079, 0.7921, 0.0851], ["O", "9b", 0.2087, 0.7913, 0.8686]]}}, "notes_on_the_results": {"notes": ["Through its 6 O, Ca1 shares faces with 4 Ca, and corners with 6 Ca (Ca–O–Ca 95 to 176°) and 4 Si. Through their 6 O, Ca2 and Ca3 each share faces with 2 Ca, edges with 4 Ca, and corners with 4 Ca (Ca–O–Ca 95 to 176°) and 4 Si. Through its 4 O, each Si shares corners with 12 Ca.", "Another structure of this formula, one from the Materials Project in space group P-1, lies 49 meV per atom below the crystal. That structure has a formation energy of −3.287 eV per atom and 13.4 Å³ per atom, and is listed with 162 atoms in its primitive cell. On its own mesh of k-points, that structure's gap is 4.3 eV in r²SCAN.", "No moments survive from a start with parallel spins.", "The band gap is direct, at Γ."]}, "run_times": {"relaxation_and_ground_state": ["The learned potential PET-MAD, first guess at the structure, which DFT may not use (27 atoms): 17 s on 4 vCPUs (AMD EPYC).", "r²SCAN single point (27 atoms, 25 k-points, spin-polarised): 35 s on 4 vCPUs (AMD EPYC).", "r²SCAN single point (27 atoms, 128 k-points): 10 s on 16 vCPUs (AMD EPYC).", "r²SCAN relaxation (27 atoms, 25 k-points, 5 steps): 10 s on 16 vCPUs (AMD EPYC).", "r²SCAN single point with band energies (27 atoms, 25 k-points, bands at 39 k-points): 22 s on 16 vCPUs (AMD EPYC).", "r²SCAN single point with band energies (27 atoms, 25 k-points, bands at 3 k-points): 15 s on 4 vCPUs (AMD EPYC).", "Together these used 16 vCPU-minutes."]}}